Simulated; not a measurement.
{"step": "Ni(tmeda)Cl2* → Ni(CH3N(CH3)CH2CHN(CH3)CH3)Cl2* + H*", "covered_by": "C2H5*, 9 in the cell, or 5.5 a nm²", "abbreviations": {"tmeda": "tetramethylethylenediamine, C6H16N2"}, "face": "NiAl(110)", "about": "Part of a network of reactions for the thermal atomic layer deposition of NiAl on itself. The slab was cut from the crystal at rev-vdW-DF2's lattice (a = 2.881 Å), and is 6.2 Å thick, with its lowest 50% of atoms held and Al and Ni outermost. In rev-vdW-DF2 it had the lowest surface energy of 8 endings of 5 low-index faces that aren't polar, each in its smallest cell, at chemical potentials midway between those of the film's equilibria with its two neighbouring solids. In rev-vdW-DF2's tests of this slab with Cl, CO and an adatom, a finer k-mesh than the energies' moved an energy of adsorption by up to 0.02 eV (1.2%), a wider cell (where the site was the same) by 0.01 eV (1.1%), and more held layers by 0.04 eV (2.9%), where the percentages are of those energies' mean size.", "method": "Plane-wave PAW DFT in our DFT code. rev-vdW-DF2 made the structures and vibrations, from starts that learned potentials proposed, and r²SCAN+rVV10, optB88-vdW and RPBE are single points on those structures. optB88-vdW is close kin to rev-vdW-DF2, so their agreement shows little. RPBE has no dispersion, so it binds large fragments too weakly, to the slab and to each other. A star marks what is adsorbed. Energies are electronic, with no zero-point energy unless they say so. PET-MAD ran with D3 dispersion. The slab is Al56Ni56, with its lowest 56 atoms held, in a cell of 1.64 nm² by 27.5 Å, with a dipole correction. Its k-mesh is 2×2 shifted for structures and 3×3 for energies, which are extrapolated from a Gaussian smearing of 0.2 eV. Each energy had a search for lower electronic states. rev-vdW-DF2's also tested for a magnet, and the other methods have spin only where it found one. In a bond or a structure the slab's atoms are marked (s) and the layer's (l), and z is from the slab's highest atom under the layer alone. Atoms count as bonded within 1.22 times the sum of their covalent radii plus 0.1 Å, and hollows of different stacking aren't told apart. Wavenumbers are with the slab held still, so by the reduced mass the stretch of a bond to one of its atoms is too low, by up to about half where that atom is much the lighter. The layer is held still too, so the stretch of a heavy atom's bond to one of its light atoms can be several times too low. The layer's copies are spectators, and whatever the equation names is added to them. Every structure has that same count, which stay whole on the slab but are arranged anew, and its energy is taken against the layer alone, as its own search arranged it, which needn't be the lowest way. What is added can squeeze the spectators into the rest of a small cell, which can cost more than on a wide face at this coverage. Only a metal atom that is added, bare or in a complex, may bond to spectators, and not if one of its ligands is their like. Any other bond to one counts as another species, and so as another step. Whether such a layer would form, or last at a process's temperature, isn't tested here. Each reactant and product is at its lowest found, in a cell of its own with the whole layer. But Ni(tmeda)Cl2* was sought by landing the free molecule, so a lower form may lie behind a barrier. A path may pass through such a form, and the values still count from the given one.", "the_layer_alone_in_rev-vdW-DF2": {"copies_by_their_bonds": {"C to 1 Al": 7, "C to 1 Al and 1 Ni": 2}}, "search": "The learned potential PET-MAD began 18 scans and 40 guesses with the bonds half made, tried tops in 80 further arrangements of the spectators, and refined the lowest. DFT tried 2 of its lowest paths, and a lower one may exist. Moves between sites, of the spectators too, are taken to be faster than the step.", "known_errors": ["Against 15 barriers of small molecules on Ru, Rh, Ir and NiAl, derived from measurements (three are those of functionals that match molecular beams, one of them RPBE), the mean absolute error was 0.41 eV (46% of the mean size) in rev-vdW-DF2, 0.50 (55%) in r²SCAN+rVV10, 0.35 (39%) in optB88-vdW and 0.16 (18%) in RPBE. On average rev-vdW-DF2 put the 7 from the gas 0.56 eV (77%) too low, the 5 splittings on the surface 0.29 eV (31%) too low and the 3 recombinations 0.28 eV (22%) too high. In rev-vdW-DF2, 29 differences between them of over 0.2 eV (0.87 on average) were 58% off, and 86% had the right sign. So rev-vdW-DF2 missed our pass mark (0.2 eV and 25%, with differences under 50% off and 85% right in sign). RPBE met it. Trends between faces are barely tested. No measured case had a halogen, a precursor or a large ligand, or was on Mo or a silicide.", "In all 26 whole reactions that were checked against tabulated enthalpies (of metal halides, carbonyls and RuO₄), all four methods put the way from the gaseous precursor to the film too far uphill, by a mean 1.6 to 1.9 eV a molecule (47% to 57% of the mean size). Their spread doesn't show this error, and how it's shared among the steps is unknown.", "That check is of clean faces. Among spectators only two values were checked, water's binding among O on Ru and CO's barrier to burning among O on Rh (with 0.44 of a layer, against the measured 0.5), and the mean absolute error was 0.18 eV (20% of the mean size) in rev-vdW-DF2, 0.33 (37%) in r²SCAN+rVV10, 0.18 (21%) in optB88-vdW and 0.27 (30%) in RPBE. These are too few for a pass.", "A lower arrangement may exist. A fragment that is no step's reactant has seldom had such a start.", "Of 161 random states and tops on covered faces, a search twice as long from another seed found one lower by over 0.1 eV for 29 (18%), by 1.12 eV at most, and only a higher one for 25. It found one for 1 of the 2 that had none.", "In 14 random cases with no spin in the narrower cells, VASP's r²SCAN+rVV10 gave the saddles' heights over their two ends within 0.008 eV of this program's on average (1.0% of their mean size), and 0.04 eV at worst."], "outcome": "On the lowest proposed path DFT couldn't converge this step's saddle, so the barrier is only an estimate, which may be too high or too low. The top is no stationary point: DFT relaxed it with its reacting coordinates held where PET-MAD's path was highest, and with springs on any other bond within the adsorbate that was about to part. ", "top_above_the_reactants_eV": {"clean": {"rev-vdW-DF2": 2.16, "r²SCAN+rVV10": 2.26, "optB88-vdW": 2.28, "RPBE": 2.63}}, "top_above_the_free_molecule_eV": {"clean": {"rev-vdW-DF2": 0.55, "r²SCAN+rVV10": 0.82, "optB88-vdW": 0.51, "RPBE": 2.55}}, "in_rev-vdW-DF2": {"apart": {"Ni(tmeda)Cl2*": "Cl to 1 Al; Cl to 1 Ni"}, "at_the_top": {"bonds_to_the_slab_Å": {"Cl26–Ni(s)": [2.29], "Cl27–Ni(s)": [2.36]}, "own_bonds_Å": {"C2–N6": 1.46, "N6–C7": 1.46, "N6–C11": 1.47, "Ni1–C14": 1.89, "C11–C14": 1.53, "Ni1–H16": 1.46, "Ni1–N17": 2.04, "C14–N17": 1.44, "N17–C18": 1.47, "N17–C22": 1.46, "Ni1–Cl26": 2.33, "Ni1–Cl27": 2.23}, "bader_charge_e": -0.55, "bader_charges_e": {"Ni1": 0.57, "C2": 0.33, "N6": -0.95, "C7": 0.34, "C11": 0.34, "C14": 0.25, "N17": -1.0, "C18": 0.31, "C22": 0.33, "Cl26": -0.56, "Cl27": -0.61}, "work_function_eV": {"the_layer_alone": 4.02, "with_it": 3.13}, "moment_of_the_cell_μB": 0.73, "wavenumbers_cm-1": "327i 33 50 54 61 66 75 78 91 108 123 140 157 166 186 192 215 220 226 243 257 270 280 308 340 371 415 421 435 451 567 679 721 845 916 946 1019 1031 1034 1076 1082 1086 1104 1135 1137 1170 1191 1251 1278 1303 1322 1351 1386 1392 1403 1410 1428 1429 1432 1436 1441 1446 1447 1456 1465 1942 2811 2822 2867 2882 2893 2905 2965 2981 2993 2994 3002 3008 3052 3054 3061", "to_the_nearest_spectators_Å": ["H16–H(l) 2.17", "H3–H(l) 2.22", "H25–H(l) 2.29"]}}, "notes": ["Each method takes the free molecule at its own lowest spin, with 0 unpaired electrons in rev-vdW-DF2, but 2 in r²SCAN+rVV10 and 2 in RPBE. On the surface they all began from rev-vdW-DF2's spin, so one that favours another may bind it too weakly, by up to several tenths of an eV.", "In RPBE the reactant lies above the free molecule at this structure, so barriers and rates from that state mean little there."], "run_times": ["a search for a fragment's layers with the learned potential PET-MAD (238 atoms): 16,288 s on 16 vCPUs (Intel Xeon).", "anneals by molecular dynamics, and relaxations with a learned potential, and not DFT (175 atoms): 123 s on one shared H100.", "relaxations with a learned potential, and not DFT (175 atoms): 2 s on one shared H100.", "rev-vdW-DF2 relaxation of a slab in our DFT code, 5 runs (175 atoms): 353 to 703 s each on 16 vCPUs (AMD EPYC, Intel Xeon).", "rev-vdW-DF2 single point on a slab in our DFT code, with a search for lower electronic states, 3 runs (175 atoms): 96 to 1,097 s each on 16 vCPUs (AMD EPYC, Intel Xeon).", "a search for a fragment's poses with the learned potential PET-MAD (139 atoms): 612 s on 16 vCPUs (AMD EPYC).", "a search for a step's saddles with the learned potential PET-MAD, 2 runs (139 to 202 atoms): 3,476 to 7,359 s each on 16 vCPUs (Intel Xeon).", "a search for a fragment's poses among spectators with the learned potential PET-MAD (202 atoms): 984 s on 16 vCPUs (AMD EPYC).", "rev-vdW-DF2 search for a saddle and its ends in our DFT code, with the learned potential PET-MAD choosing the steps (202 atoms): 15,857 s on 16 vCPUs (AMD EPYC).", "r²SCAN+rVV10 single point on a slab in our DFT code, with a search for lower electronic states (175 atoms): 665 s on 16 vCPUs (Intel Xeon).", "optB88-vdW single point on a slab in our DFT code, with a search for lower electronic states (175 atoms): 132 s on 16 vCPUs (Intel Xeon).", "RPBE single point on a slab in our DFT code, with a search for lower electronic states (175 atoms): 245 s on 16 vCPUs (Intel Xeon).", "rev-vdW-DF2 single point on a slab in our DFT code, with a search for lower electronic states (202 atoms): 364 s on 32 vCPUs (AMD EPYC).", "r²SCAN+rVV10 single point on a slab in our DFT code, with a search for lower electronic states (202 atoms): 294 s on 32 vCPUs (AMD EPYC).", "optB88-vdW single point on a slab in our DFT code, with a search for lower electronic states (202 atoms): 338 s on 32 vCPUs (AMD EPYC).", "RPBE single point on a slab in our DFT code, with a search for lower electronic states (202 atoms): 269 s on 32 vCPUs (AMD EPYC).", "rev-vdW-DF2 force constants of an adsorbate by finite differences in our DFT code, 5 runs (202 atoms): 1,876 to 7,103 s each on 16 vCPUs (AMD EPYC, Intel Xeon)."]}